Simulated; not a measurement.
{"material": "amorphous SiO₂/largely crystalline HfO₂ with an oxide layer of 75% Mg and 25% Sr", "family": "dipole layers between amorphous silica and largely crystalline hafnia", "design": {"dopant": "Sr", "codopant": "Mg", "share": 75}, "added_cations_1e14_per_cm2": {"Mg": 5.44, "Sr": 1.81}, "method": "Learned potentials made this structure. NEP89 quenched the two films, and PET-MAD relaxed them, and then, with every mass set to 25 u, melted the middle of the stack at 5000 K, held it at 3200 K for 4.5 ps, cooled it to 1400 K in 9 ps and then to 100 K, and relaxed it. r²SCAN at 500 eV (PAW, Γ point, dipole correction) then relaxed it for up to 12 steps, towards 0.12 eV/Å. Atoms tagged 0 stayed where the potentials put them, and those tagged 2 moved as one body. The undoped stacks' and crystalline oxides' values were calculated beforehand in the DFT code, with the same PAW files. A threshold shift is the vacuum step of a blank, which is the same stack with a layer of HfO₂, less this stack's.", "check_against_measurements": "This method missed its check: for six elements, differences between mean shifts were 0.32 V off, where 0.25 was allowed and predicting no change gives 0.44. That supports a large change's direction, and not its size. The other quantities are unchecked. Measured with Sr alone, in other stacks: the most negative of five caps of unknown dose (Kirsch et al., Applied Physics Letters, 2008), whose shifts were 0.25 to 0.6 V in size (Sivasubramani et al., VLSI Symposium 2007).", "limits": "There is no silicon channel, gate metal or fixed charge, and the layer was put at the interface by hand. The potentials have no explicit long-range electrostatics. PET-MAD's energies favour large dipoles more than r²SCAN's do, so it probably exaggerates differences between layers. The slab's free faces can set its gap. The melt's height is fixed by an assumed volume for each oxide, which the added thickness mostly repeats.", "note": "This is one small glass. Its step scatters from glass to glass by 0.6 to 1.2 V, depending on the layer, so only the mean of many is a prediction. A state's shares are as the DFT code divides it among the atoms, and another division would give other shares.", "zero_of_the_shifts": "The blank only adds HfO₂ to HfO₂, which should shift nothing, yet its vacuum step lies 0.26 ± 0.05 V from that of the stack with no layer, for an unknown cause. So the zero of these shifts is unsure by about that much, and those from the blank were mostly more negative than the measured ones.", "threshold_shift_of_all_cells_V": {"mean": -0.595, "standard_error": 0.08, "cells": 128, "mean_from_the_stack_with_no_layer": -0.33}, "r2SCAN": {"vacuum_step_hafnia_less_silica_eV": 0.814, "slab_gap_eV": 3.561, "highest_filled_state_shares": {"O": 0.95, "Si": 0.0, "Hf": 0.05, "Sr": 0.0, "Mg": 0.0}, "lowest_empty_state_shares": {"O": 0.7, "Si": 0.19, "Hf": 0.01, "Sr": 0.0, "Mg": 0.1}, "threshold_shift_V": -2.758, "largest_force_left_eV_per_angstrom": 0.071, "dopants": {"Mg": {"effective_coordination_number": 4.06, "oxygen_bond_angstrom": 2.022, "share_of_its_oxygens_on_Si": 0.76, "share_of_its_oxygens_on_Hf": 0.29}, "Sr": {"effective_coordination_number": 5.15, "oxygen_bond_angstrom": 2.493, "share_of_its_oxygens_on_Si": 0.2, "share_of_its_oxygens_on_Hf": 0.9}}, "Si_O_Si_bridges": 41, "oxygens_on_one_Si": 14, "O_O_bonds": 0}, "structure_from_the_learned_potentials": {"cell_angstrom": [10.5, 10.5, 28.0], "elements": "O O O O O Si Si O Si Si Si Si O O O O O O Si O O O Si O Si Si O Si Si O O O O O O Si O O O O Si O O O O Si Si Si O O O Si Si Si O O O O O O O Si O O O Si O O Si Si O O Hf Hf O Hf Hf O Hf O O O O O Hf O O O O Hf O O Hf Hf Hf Hf Hf O Hf O O Hf Hf O O O O O O O O Hf O O Hf O Hf O O O O O Hf O O Hf O O O O O Hf O O O O Hf O Hf O O O Hf O O O O Sr O O Mg O Mg O Sr Mg Mg O Mg Mg", "tags": "1110001010101101001111000100110001011100111010110101001111011100011100002121211222111211111221211111222121112222222222212111111221222111211212221111111111111111", "positions_angstrom": [[7.766, 0.786, 9.769], [1.471, 8.08, 9.796], [0.38, 7.932, 11.963], [3.056, 2.138, 5.136], [9.836, 2.84, 7.428], [6.588, 8.017, 8.385], [10.457, 8.122, 10.431], [6.633, 6.939, 7.181], [2.941, 8.232, 9.206], [5.746, 5.693, 6.693], [4.994, 2.624, 11.326], [9.728, 3.36, 5.874], [9.737, 9.479, 10.022], [2.596, 1.554, 13.457], [7.892, 8.933, 8.23], [2.077, 0.395, 11.189], [4.562, 0.267, 6.303], [6.863, 2.815, 7.368], [5.349, 7.361, 11.133], [0.819, 2.644, 11.945], [7.409, 3.174, 14.538], [6.381, 7.419, 9.858], [1.737, 2.535, 5.969], [1.404, 1.349, 7.045], [3.181, 6.99, 6.548], [9.86, 5.404, 9.557], [0.522, 5.616, 8.378], [4.098, 9.515, 7.17], [9.02, 10.378, 13.218], [8.4, 8.947, 12.734], [2.936, 9.624, 8.321], [5.341, 8.984, 8.059], [10.031, 4.957, 5.999], [10.147, 0.398, 12.151], [1.696, 6.51, 6.147], [0.675, 1.22, 11.206], [3.886, 8.051, 10.583], [0.346, 9.594, 17.086], [3.284, 7.019, 8.183], [5.412, 4.876, 8.054], [2.929, 2.534, 14.712], [0.329, 1.657, 9.622], [7.858, 1.018, 13.107], [1.871, 3.975, 6.738], [2.866, 6.86, 13.403], [6.883, 3.196, 5.774], [10.42, 3.936, 12.151], [3.201, 0.532, 12.414], [3.531, 8.483, 6.047], [3.19, 9.562, 13.136], [0.426, 2.668, 5.014], [7.351, 7.761, 13.167], [5.512, 3.273, 8.169], [0.095, 1.511, 8.001], [8.468, 4.532, 9.529], [7.988, 6.404, 12.493], [0.168, 4.851, 10.839], [9.486, 6.95, 9.876], [6.562, 4.777, 5.644], [6.467, 3.057, 12.006], [7.548, 7.532, 14.785], [8.6, 10.14, 9.066], [9.449, 0.382, 7.903], [4.343, 6.039, 5.968], [8.344, 2.953, 5.166], [7.642, 2.597, 13.072], [5.63, 2.794, 9.701], [5.948, 8.18, 12.408], [0.892, 5.282, 6.839], [4.426, 1.811, 5.926], [4.299, 2.592, 7.35], [5.72, 2.302, 5.078], [7.45, 1.892, 22.556], [2.651, 5.666, 17.539], [2.198, 0.749, 22.976], [0.436, 8.431, 18.811], [3.95, 1.899, 22.556], [9.188, 9.534, 19.356], [0.269, 3.597, 18.631], [2.195, 6.002, 22.984], [0.447, 3.152, 20.977], [9.198, 8.442, 22.925], [7.026, 6.567, 18.273], [3.581, 1.374, 18.363], [4.258, 3.141, 18.787], [5.702, 0.748, 22.979], [7.718, 9.131, 16.981], [5.102, 8.184, 15.16], [8.842, 3.429, 12.263], [9.433, 8.448, 15.98], [2.124, 9.725, 19.256], [0.445, 5.678, 21.169], [3.945, 7.152, 22.554], [2.01, 0.61, 17.459], [9.198, 9.81, 21.447], [5.738, 3.597, 15.817], [7.511, 8.368, 18.804], [6.201, 2.805, 17.654], [6.047, 6.757, 16.187], [9.626, 7.38, 17.758], [9.195, 6.0, 22.987], [0.447, 1.895, 22.557], [5.699, 9.813, 21.451], [5.68, 4.473, 19.438], [5.697, 6.004, 22.983], [4.538, 2.34, 14.917], [2.079, 1.858, 15.921], [0.519, 1.658, 18.328], [7.45, 0.427, 21.159], [5.697, 3.191, 22.931], [9.198, 3.187, 22.939], [2.197, 9.816, 21.447], [2.194, 8.443, 22.92], [0.447, 8.404, 20.967], [7.448, 7.149, 22.556], [0.447, 0.43, 21.161], [9.197, 4.559, 21.464], [7.457, 3.15, 20.978], [5.694, 8.445, 22.926], [2.126, 7.198, 18.786], [3.948, 8.404, 20.967], [0.132, 4.907, 13.401], [3.268, 8.348, 14.971], [0.893, 4.731, 17.069], [4.043, 4.221, 17.099], [7.452, 4.458, 18.446], [3.909, 3.634, 11.772], [7.452, 8.399, 20.969], [3.946, 5.677, 21.171], [10.309, 7.027, 14.899], [3.951, 0.43, 21.163], [5.698, 4.565, 21.461], [2.199, 3.19, 22.931], [7.195, 5.003, 16.49], [3.175, 9.418, 16.806], [9.244, 4.724, 19.427], [0.446, 7.151, 22.553], [4.483, 6.986, 17.601], [3.813, 8.575, 18.637], [9.196, 0.744, 22.977], [9.0, 3.248, 17.526], [7.449, 5.676, 21.17], [2.195, 4.563, 21.46], [3.949, 3.152, 20.974], [2.638, 4.09, 14.393], [5.257, 5.394, 14.908], [9.482, 10.15, 14.742], [8.777, 0.887, 17.528], [2.35, 4.236, 19.208], [2.397, 6.819, 15.936], [1.592, 5.751, 14.525], [5.306, 5.834, 11.568], [2.344, 8.112, 12.051], [5.688, 9.262, 19.184], [9.365, 4.644, 15.588], [4.028, 5.115, 13.151], [7.154, 5.048, 11.346], [4.586, 1.066, 11.676], [9.854, 6.743, 13.049], [8.014, 2.603, 9.252]]}, "structure_after_r2SCAN": {"cell_angstrom": [10.5, 10.5, 28.0], "elements": "O O O O O Si Si O Si Si Si Si O O O O O O Si O O O Si O Si Si O Si Si O O O O O O Si O O O O Si O O O O Si Si Si O O O Si Si Si O O O O O O O Si O O O Si O O Si Si O O Hf Hf O Hf Hf O Hf O O O O O Hf O O O O Hf O O Hf Hf Hf Hf Hf O Hf O O Hf Hf O O O O O O O O Hf O O Hf O Hf O O O O O Hf O O Hf O O O O O Hf O O O O Hf O Hf O O O Hf O O O O Sr O O Mg O Mg O Sr Mg Mg O Mg Mg", "tags": "1110001010101101001111000100110001011100111010110101001111011100011100002121211222111211111221211111222121112222222222212111111221222111211212221111111111111111", "positions_angstrom": [[7.749, 0.791, 9.751], [1.48, 8.1, 9.77], [0.422, 8.024, 11.948], [3.056, 2.138, 5.136], [9.836, 2.84, 7.428], [6.588, 8.017, 8.385], [10.475, 8.168, 10.42], [6.633, 6.939, 7.181], [2.954, 8.236, 9.207], [5.746, 5.693, 6.693], [5.102, 2.732, 11.321], [9.728, 3.36, 5.874], [9.753, 9.516, 10.002], [2.755, 1.74, 13.371], [7.892, 8.933, 8.23], [2.203, 0.553, 11.124], [4.562, 0.267, 6.303], [6.863, 2.815, 7.368], [5.388, 7.434, 11.139], [0.935, 2.778, 11.892], [7.584, 3.358, 14.498], [6.397, 7.417, 9.845], [1.737, 2.535, 5.969], [1.404, 1.349, 7.045], [3.181, 6.99, 6.548], [9.876, 5.457, 9.559], [0.522, 5.616, 8.378], [4.098, 9.515, 7.17], [9.126, 10.528, 13.12], [8.441, 9.146, 12.613], [2.936, 9.624, 8.321], [5.341, 8.984, 8.059], [10.031, 4.957, 5.999], [10.245, 0.52, 12.044], [1.696, 6.51, 6.147], [0.79, 1.354, 11.159], [3.921, 8.09, 10.56], [0.612, 9.875, 16.935], [3.284, 7.019, 8.183], [5.412, 4.876, 8.054], [3.135, 2.765, 14.584], [0.376, 1.722, 9.59], [7.972, 1.177, 13.058], [1.871, 3.975, 6.738], [3.038, 7.028, 13.339], [6.883, 3.196, 5.774], [10.534, 4.061, 12.137], [3.321, 0.681, 12.353], [3.531, 8.483, 6.047], [3.288, 9.718, 13.064], [0.426, 2.668, 5.014], [7.454, 7.936, 13.099], [5.512, 3.273, 8.169], [0.095, 1.511, 8.001], [8.494, 4.58, 9.546], [8.093, 6.577, 12.421], [0.238, 4.977, 10.825], [9.502, 7.005, 9.848], [6.562, 4.777, 5.644], [6.588, 3.189, 11.962], [7.745, 7.72, 14.696], [8.595, 10.148, 9.064], [9.449, 0.382, 7.903], [4.343, 6.039, 5.968], [8.344, 2.953, 5.166], [7.767, 2.753, 13.045], [5.721, 2.821, 9.69], [6.027, 8.307, 12.344], [0.892, 5.282, 6.839], [4.426, 1.811, 5.926], [4.299, 2.592, 7.35], [5.72, 2.302, 5.078], [7.716, 2.306, 22.415], [2.877, 5.976, 17.476], [2.464, 1.162, 22.835], [0.704, 8.782, 18.716], [4.216, 2.313, 22.415], [9.449, 9.918, 19.209], [0.522, 3.907, 18.548], [2.461, 6.416, 22.843], [0.713, 3.566, 20.836], [9.464, 8.856, 22.784], [7.289, 6.896, 18.097], [3.836, 1.713, 18.224], [4.517, 3.462, 18.698], [5.968, 1.162, 22.838], [7.993, 9.434, 16.846], [5.322, 8.42, 15.056], [8.957, 3.562, 12.212], [9.692, 8.696, 15.92], [2.389, 10.078, 19.121], [0.711, 6.091, 21.028], [4.211, 7.566, 22.412], [2.274, 0.914, 17.359], [9.464, 10.224, 21.306], [5.907, 3.844, 15.771], [7.791, 8.687, 18.677], [6.391, 3.081, 17.616], [6.258, 6.987, 16.103], [9.863, 7.709, 17.724], [9.461, 6.414, 22.845], [0.713, 2.309, 22.416], [5.965, 10.227, 21.31], [5.899, 4.883, 19.296], [5.963, 6.418, 22.842], [4.752, 2.606, 14.745], [2.293, 2.122, 15.8], [0.786, 1.977, 18.201], [7.716, 0.841, 21.017], [5.963, 3.604, 22.79], [9.464, 3.601, 22.798], [2.463, 10.23, 21.306], [2.46, 8.857, 22.778], [0.713, 8.817, 20.825], [7.714, 7.563, 22.415], [0.713, 0.844, 21.02], [9.463, 4.973, 21.323], [7.723, 3.564, 20.836], [5.96, 8.858, 22.784], [2.374, 7.54, 18.693], [4.214, 8.818, 20.826], [0.263, 5.031, 13.38], [3.489, 8.595, 14.916], [1.131, 5.01, 16.954], [4.255, 4.51, 16.99], [7.692, 4.767, 18.39], [4.008, 3.757, 11.69], [7.718, 8.813, 20.828], [4.212, 6.09, 21.029], [10.488, 7.195, 14.864], [4.217, 0.844, 21.022], [5.964, 4.978, 21.32], [2.465, 3.604, 22.79], [7.38, 5.218, 16.412], [3.432, 9.717, 16.691], [9.51, 5.116, 19.281], [0.712, 7.565, 22.412], [4.7, 7.274, 17.499], [4.078, 8.888, 18.532], [9.462, 1.157, 22.836], [9.218, 3.517, 17.498], [7.715, 6.09, 21.028], [2.461, 4.977, 21.319], [4.215, 3.566, 20.833], [2.803, 4.305, 14.267], [5.458, 5.62, 14.817], [9.691, 10.318, 14.599], [9.05, 1.173, 17.394], [2.589, 4.592, 19.105], [2.579, 7.101, 15.86], [1.764, 5.962, 14.508], [5.401, 5.918, 11.59], [2.382, 8.25, 12.059], [5.96, 9.578, 19.011], [9.552, 4.851, 15.563], [4.167, 5.284, 13.116], [7.251, 5.188, 11.341], [4.727, 1.17, 11.641], [9.937, 6.844, 13.071], [7.953, 2.645, 9.392]]}, "run_times": ["melt and quench of 2 cells with the learned potential PET-MAD, 64 runs (160 atoms): 2,382 to 5,599 s each on 4 vCPUs (AMD EPYC, Intel Xeon).", "r²SCAN relaxation, 128 runs (160 atoms): 110 to 929 s each on 16 vCPUs (AMD EPYC, Intel Xeon).", "HSE06 single point, 4 runs (160 atoms): 426 to 671 s each on 16 vCPUs (AMD EPYC)."]}